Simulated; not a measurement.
{"formula": "Sr2VMoO6", "space_group": "Pmmm", "property": "a calculation that gave no result", "of": {"calculation": "the spins' linear response", "settings": {"transition": "Néel", "functional": "r2SCAN"}}, "method": {"name": "the spins' linear response, for the crystal as relaxed in r²SCAN+U (U = 1 eV on V and 2.7 eV on Mo)", "program": "our DFT code"}, "notes": ["The remaining notes are on the crystal's structure and ground state.", "In r²SCAN+U, our DFT code puts Mo₂O₃, of which our lists have no measured sample, 0.2 eV per Mo below a mixture of Mo and MoO₂, with the metal at its fitted energy. VASP, whose U acts on other orbitals, puts it 0.1 eV above. So the energy of a reaction in which trivalent Mo changes its valence is unsure by a few tenths of an eV per Mo, which can bear on the energy above the hull.", "The gap in r²SCAN+U may be too narrow, but a U on Mo or W can also open a gap in a crystal that is really a metal.", "r²SCAN+U can choose the wrong magnetic order, or give one to a crystal that really has none."], "caution": "The crystal's structure or ground state is in some doubt; see the notes after the results.", "structure": {"cell": {"a": 3.966, "b": 7.803, "c": 7.911}, "sites": [["Sr", "4u", 0, 0.2441, 0.2472], ["V", "1b", 0.5, 0, 0], ["V", "1h", 0.5, 0.5, 0.5], ["Mo", "1d", 0.5, 0, 0.5], ["Mo", "1f", 0.5, 0.5, 0], ["O", "1a", 0, 0, 0], ["O", "1c", 0, 0, 0.5], ["O", "1e", 0, 0.5, 0], ["O", "1g", 0, 0.5, 0.5], ["O", "2o", 0.5, 0.2376, 0], ["O", "2p", 0.5, 0.2423, 0.5], ["O", "2s", 0.5, 0, 0.2485], ["O", "2t", 0.5, 0.5, 0.2495]], "relaxed_in": "r²SCAN+U (U = 1 eV on V and 2.7 eV on Mo)", "starting_structure": "a calculated one from the Materials Project"}, "ground_state": {"method": "r²SCAN+U", "program": "our DFT code", "energy_above_hull_meV_per_atom": 25, "magnetic_order": "antiferromagnetic"}, "notes_on_the_results": {"notes": ["The calculation in r²SCAN gave no ordering temperature. The response leaves out the U with which the crystal was relaxed. The response couldn't be completed, as happens where a moment dies on the finer mesh or the state is unstable, so there are no values.", "The remaining notes are on the crystal's structure and ground state.", "Another structure of this formula, one built by analogy with a form of Sr₂MnMoO₆, in space group I4/m, lies 17 meV per atom below the crystal.", "The lowest calculated mixture of competing phases rests on the fitted energy of Mo, with which that metal's compounds are usually off by 0.1 eV for each of its atoms, and seldom by over 0.3. Alloys and other metal-rich compounds of Mo are left out in r²SCAN+U, and one of them might lower the mixture."]}, "run_times": {"this_calculation": ["Our DFT code, r²SCAN single point (40 atoms, 36 k-points, spin-polarised, light settings): 44 s on 16 vCPUs (Intel Xeon).", "Our DFT code, r²SCAN single point with exchange couplings, stopped by an error (40 atoms, 250 k-points, spin-polarised): 47 min on 32 vCPUs (Intel Xeon).", "Together these used 25 vCPU-hours."]}}